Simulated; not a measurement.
{"material": "amorphous Sn₄₈Zn₃₄W₁₈ oxide", "family": "amorphous oxide semiconductors", "design": {"base": "Sn", "second": "W", "second_percent": 18, "third": "Zn", "third_percent": 34, "fourth": null, "fourth_percent": 0}, "nominal_atomic_percent": {"O": 64.79, "Sn": 16.9, "W": 6.34, "Zn": 11.97}, "method": "One cell of this glass, which learned potentials quenched from the melt and DFT then relaxed. One cell's values scatter about the glass's. Springs kept the hot anions from pairing. So fast a quench leaves more disorder than a real glass has, and the composition may really crystallise or unmix. VASP then calculated the cells in r²SCAN+rVV10 at one k-point, without spin. A cell counts as relaxed if no force is over 0.15 eV/Å. A learned potential proposes how the ions follow a strain or a field, and directions in which it slides are pinned. That can leave one cell's modulus a fifth too high. The moduli are Voigt's averages, an upper bound. Neighbours are counted within 1.32 times the cation's usual distance to its three nearest anions, and their means are over the cations. The mean bond length averages each kind of bond's median. The formation energy is from the elements' crystals and molecules, whose runs had their own cutoff and k-meshes, with no correction. The electrons' responses are plain r²SCAN's. ε∞ is from our DFT code, by perturbation theory on a 3×3×3 mesh, with the cells as VASP had relaxed them. The ions' part of κ is VASP's, with Born charges from a finite field at one k-point. The spectrum is VASP's, of independent electrons on a 3×3×3 mesh, with the empty bands raised by HSE06's shift. Tauc's line is fitted where α is 30,000 to 200,000 per cm, and no gap is given where it ends well below the cells' lowest transitions. The index is at 633 nm, from our DFT code's ε∞, with that spectrum's dispersion.", "check_against_measurements": {"summary": "Against measurements on dense films and bulk glasses of oxides and oxynitrides, this method's mean error, and its root-mean-square error in a change, were: density 1% low and 5% (45 cases); Young's modulus 18% low and 21% (29 cases); index 1% high and 3% (34 cases); dielectric constant κ 3% low and 37% (76 cases); Tauc gap 13% low and 23% (31 cases, and 1 with no value). Over amorphous materials of all sorts, they were 1% high and 2% for 50 bond lengths, and 1% high and 13% for 53 coordination numbers. No formation energy or thermal conductivity was compared. Those cases had ε∞ from VASP's finite field at one k-point, so the index and κ with our DFT code's ε∞ haven't been compared with measurements.", "properties": {"density": {"bar": "met", "least_change_taken_as_resolved": "12%"}, "Young's modulus": {"bar": "missed, with an error in a change of 21% (23% among films), against a bar of 11% and 64% for predicting no change", "least_change_taken_as_resolved": "26%"}, "refractive index": {"bar": "missed, with an error in a change of 4.1% among films, against a bar of 3.5% and 19% for predicting no change", "least_change_taken_as_resolved": "7%"}, "dielectric constant κ": {"bar": "missed, with an error in a change of 37% (45% among films), against a bar of 15% and 90% for predicting no change", "least_change_taken_as_resolved": "57%"}, "mean bond length": {"bar": "missed, with an error in a change of 2.7% among films, against a bar of 2% and 22% for predicting no change", "least_change_taken_as_resolved": "4%"}, "mean coordination number": {"bar": "missed, with an error in a change of 13% (15% among films), against a bar of 10% and 69% for predicting no change", "least_change_taken_as_resolved": "17%"}}}, "atoms_in_the_cell": {"O": 64, "Sn": 17, "W": 6, "Zn": 12}, "density_g_per_cm3": 6.543, "youngs_modulus_gpa": 89.61, "mean_coordination": 5.257, "mean_bond_length_angstrom": 1.997, "formation_energy_ev_per_atom": -1.823, "static_dielectric_constant": 15.169, "refractive_index": 2.121, "tauc_gap_ev": 3.221, "bulk_modulus_gpa": 88.64, "shear_modulus_gpa": 33.65, "electronic_dielectric_constant": 4.286, "hse06_gap_between_levels_at_gamma_ev": 2.727, "failures": [], "structure_from_the_learned_potential": {"cubic_cell_side_angstrom": 10.796, "positions_angstrom": {"O": [[5.879, 9.684, 0.833], [2.265, 4.957, 5.359], [3.427, 2.193, 2.977], [3.139, 8.786, 6.567], [6.679, 0.602, 9.952], [0.773, 9.726, 4.84], [9.902, 7.615, 8.07], [4.207, 5.886, 7.317], [6.809, 4.448, 6.287], [8.624, 9.231, 2.173], [7.644, 6.249, 9.307], [9.324, 5.321, 6.157], [3.766, 3.235, 7.677], [6.066, 8.489, 3.217], [6.071, 8.83, 9.034], [0.266, 6.58, 4.387], [9.869, 5.038, 9.669], [8.591, 10.114, 8.13], [3.238, 9.346, 1.846], [3.788, 10.203, 4.168], [1.254, 6.993, 6.862], [8.167, 3.95, 0.51], [5.921, 1.129, 3.038], [6.385, 3.238, 8.949], [10.495, 0.613, 6.795], [3.589, 9.295, 9.953], [8.304, 8.53, 10.586], [4.049, 6.728, 1.379], [2.704, 7.324, 3.999], [3.269, 3.836, 10.654], [7.231, 7.293, 6.986], [1.036, 2.901, 4.796], [8.925, 8.401, 5.133], [5.043, 6.874, 5.065], [1.174, 1.689, 9.173], [6.98, 3.436, 3.61], [10.235, 1.054, 3.076], [0.879, 8.028, 10.699], [4.599, 4.721, 3.079], [1.423, 4.307, 8.53], [6.784, 6.147, 1.098], [8.254, 1.396, 1.454], [4.718, 0.203, 8.04], [4.801, 2.836, 5.166], [7.573, 6.084, 4.197], [8.698, 2.688, 5.111], [5.531, 3.246, 1.347], [4.181, 1.04, 10.613], [9.808, 4.401, 3.752], [6.155, 9.67, 5.891], [0.371, 8.976, 2.488], [6.989, 1.54, 6.946], [9.523, 6.507, 1.166], [0.301, 3.163, 0.29], [1.546, 4.71, 2.551], [5.086, 5.474, 9.69], [2.576, 6.679, 9.459], [9.95, 3.217, 7.61], [8.232, 0.036, 4.515], [1.456, 1.132, 1.415], [9.441, 1.868, 9.638], [1.075, 9.709, 8.339], [10.107, 10.476, 10.793], [2.842, 0.931, 6.128]], "Sn": [[9.787, 9.809, 3.79], [7.999, 8.237, 8.615], [10.171, 7.135, 6.105], [2.131, 9.106, 3.481], [3.157, 6.834, 5.926], [5.656, 2.956, 7.1], [4.93, 5.079, 0.817], [4.286, 10.329, 6.159], [3.341, 4.907, 8.856], [8.029, 1.69, 3.43], [6.762, 7.879, 5.096], [2.435, 2.017, 10.714], [10.403, 0.221, 8.761], [4.995, 10.14, 2.565], [10.223, 1.484, 0.982], [10.058, 8.512, 0.872], [1.112, 7.771, 8.731]], "W": [[5.056, 10.211, 9.634], [4.99, 2.978, 3.312], [8.13, 4.563, 5.002], [10.731, 3.544, 9.168], [0.791, 4.836, 4.076], [8.339, 5.609, 0.12]], "Zn": [[4.464, 6.816, 3.232], [7.805, 10.712, 6.411], [2.907, 7.886, 0.362], [7.769, 10.494, 0.509], [1.429, 10.476, 6.539], [6.054, 6.039, 8.003], [6.965, 8.05, 1.51], [5.762, 2.291, 10.524], [1.471, 1.813, 3.245], [7.744, 1.819, 8.733], [10.364, 2.269, 5.948], [2.75, 2.923, 5.993]]}}, "structure_relaxed_by_dft": {"cubic_cell_side_angstrom": 10.775, "positions_angstrom": {"O": [[5.881, 9.679, 0.819], [2.252, 4.949, 5.329], [3.39, 2.178, 2.98], [3.157, 8.761, 6.554], [6.731, 0.585, 9.904], [0.769, 9.74, 4.836], [9.891, 7.59, 8.038], [4.189, 5.824, 7.288], [6.795, 4.459, 6.294], [8.6, 9.218, 2.167], [7.622, 6.205, 9.255], [9.342, 5.296, 6.132], [3.745, 3.187, 7.698], [6.041, 8.491, 3.205], [6.081, 8.805, 9.006], [0.275, 6.58, 4.352], [9.916, 5.152, 9.664], [8.604, 10.068, 8.117], [3.206, 9.382, 1.822], [3.788, 10.191, 4.162], [1.262, 6.987, 6.831], [8.115, 3.926, 0.418], [5.898, 1.148, 3.051], [6.406, 3.209, 8.918], [10.485, 0.654, 6.823], [3.6, 9.282, 9.919], [8.299, 8.436, 10.565], [4.049, 6.74, 1.351], [2.708, 7.326, 3.978], [3.22, 3.833, 10.663], [7.227, 7.27, 6.949], [0.991, 2.915, 4.808], [8.918, 8.39, 5.11], [5.044, 6.826, 5.048], [1.168, 1.683, 9.228], [6.951, 3.454, 3.62], [10.233, 1.042, 3.068], [0.879, 8.027, 10.669], [4.56, 4.725, 3.052], [1.395, 4.243, 8.479], [6.767, 6.123, 1.086], [8.219, 1.413, 1.474], [4.733, 0.233, 8.031], [4.775, 2.87, 5.162], [7.565, 6.09, 4.175], [8.675, 2.698, 5.11], [5.52, 3.237, 1.356], [4.262, 1.024, 10.655], [9.754, 4.395, 3.694], [6.147, 9.646, 5.88], [0.369, 8.941, 2.493], [6.963, 1.524, 6.877], [9.509, 6.459, 1.207], [0.156, 3.231, 0.334], [1.526, 4.686, 2.526], [5.074, 5.421, 9.656], [2.56, 6.641, 9.43], [9.783, 3.228, 7.7], [8.216, 0.043, 4.513], [1.447, 1.18, 1.39], [9.44, 1.838, 9.659], [1.083, 9.683, 8.322], [10.063, 10.427, 0.029], [2.849, 0.951, 6.118]], "Sn": [[9.768, 9.799, 3.78], [7.989, 8.19, 8.586], [10.16, 7.121, 6.075], [2.126, 9.105, 3.477], [3.16, 6.807, 5.901], [5.633, 2.936, 7.095], [4.911, 5.069, 0.811], [4.286, 10.32, 6.155], [3.313, 4.87, 8.838], [7.994, 1.699, 3.444], [6.742, 7.864, 5.072], [2.519, 1.965, 10.685], [10.396, 0.202, 8.775], [4.973, 10.142, 2.539], [10.191, 1.48, 0.979], [10.037, 8.449, 0.892], [1.106, 7.741, 8.702]], "W": [[5.082, 10.193, 9.618], [4.956, 2.981, 3.309], [8.107, 4.561, 4.985], [10.678, 3.568, 9.221], [0.759, 4.82, 4.048], [8.332, 5.599, 0.095]], "Zn": [[4.461, 6.818, 3.209], [7.804, 10.66, 6.413], [2.89, 7.883, 0.345], [7.801, 10.454, 0.496], [1.426, 10.489, 6.531], [6.058, 5.969, 7.946], [6.935, 8.025, 1.493], [5.928, 2.274, 10.562], [1.443, 1.797, 3.263], [7.791, 1.832, 8.639], [10.32, 2.335, 6.026], [2.728, 2.961, 5.989]]}}, "run_times": ["r²SCAN response to a field in our DFT code, 4 runs (99 to 103 atoms): 32 to 36 s each on one H100."]}